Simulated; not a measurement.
{"formula": "KLiMnO2", "space_group": "C2/m", "property": "infrared spectrum", "method": {"name": "r²SCAN+U (U = 1.7 eV on Mn), from the harmonic vibrations at Γ and the Born charges, with those charges from Berry phases, and with the electronic permittivity in HSE06", "program": "dft", "known_error": "In our tests of r²SCAN on 200 measured infrared and Raman lines of 41 crystals, half of the frequencies were within 1.6% and nine in ten within 7%, soft ones worst, but no intensity was compared with a measurement; none of those tests was on a magnet."}, "notes": ["In our tests HSE06's electronic permittivity was 5% below the measured one in MnO, and 7 to 25% below PBEsol+U's in four oxides.", "By symmetry, the optical modes are 10Ag + 5Bg, seen in Raman spectra alone; and 4Au + 8Bu, seen in infrared spectra alone.", "Only a few kinds of bond are examined in naming a mode's motion, so it may also stretch others.", "The magnetic order has less symmetry than the atoms, and the modes are averaged over its domains, so any splitting that it causes is left out.", "The lines are at their harmonic, transverse frequencies. Stability away from Γ wasn't calculated. Intensities are areas, averaged over directions and for a mole of the formula as it's written. A relative one has the largest as 100, and is null where symmetry forbids the line. Brackets give the direction of the field that is absorbed. Only the main shares of the kinetic energy are given.", "The remaining notes are on the crystal's structure and ground state.", "In our tests on oxides of divalent Mn or Ni, the gap in r²SCAN with a U was mostly too narrow, by up to 1.8 eV.", "r²SCAN+U can choose the wrong magnetic order, or give one to a crystal that really has none."], "caution": "The crystal's structure or ground state is in some doubt; see the notes after the results.", "structure": {"cell": {"a": 11.075, "b": 3.377, "c": 8.339, "beta": 120.73}, "sites": [["K", "4i", 0.1586, 0, 0.1313], ["Li", "4i", 0.3375, 0, 0.5547], ["Mn", "4i", 0.0447, 0, 0.6832], ["O", "4i", 0.1626, 0, 0.5586], ["O", "4i", 0.4685, 0, 0.1935]], "relaxed_in": "r²SCAN+U (U = 1.7 eV on Mn)", "starting_structure": "a calculated one from the Materials Project"}, "values": {"infrared_active_lines": 12, "strongest_line_cm-1": 440, "its_intensity_km_per_mol": 483, "total_intensity_km_per_mol": 2038, "highest_polar_longitudinal_frequency_cm-1": 631, "lines": [{"frequency_cm-1": 69, "symmetry": "Bg", "relative_intensity": null, "raman_active": true, "kinetic_energy": "K 88%"}, {"frequency_cm-1": 99, "symmetry": "Au (∥ b)", "relative_intensity": 7, "raman_active": false, "kinetic_energy": "K 70%, Mn 20%"}, {"frequency_cm-1": 102, "symmetry": "Bg", "relative_intensity": null, "raman_active": true, "kinetic_energy": "Mn 70%, O 17%"}, {"frequency_cm-1": 117, "symmetry": "Ag", "relative_intensity": null, "raman_active": true, "kinetic_energy": "K 80%, Mn 18%"}, {"frequency_cm-1": 119, "symmetry": "Bu (⊥ b)", "relative_intensity": 17, "raman_active": false, "kinetic_energy": "K 68%, O 19%"}, {"frequency_cm-1": 137, "symmetry": "Ag", "relative_intensity": null, "raman_active": true, "kinetic_energy": "O 53%, Mn 37%"}, {"frequency_cm-1": 155, "symmetry": "Bu (⊥ b)", "relative_intensity": 20, "raman_active": false, "kinetic_energy": "K 68%, Mn 20%"}, {"frequency_cm-1": 175, "symmetry": "Ag", "relative_intensity": null, "raman_active": true, "kinetic_energy": "K 93%"}, {"frequency_cm-1": 205, "symmetry": "Ag", "relative_intensity": null, "raman_active": true, "kinetic_energy": "Mn 69%, O 27%"}, {"frequency_cm-1": 227, "symmetry": "Bu (⊥ b)", "relative_intensity": 26, "raman_active": false, "kinetic_energy": "O 75%, Mn 19%"}, {"frequency_cm-1": 233, "symmetry": "Au (∥ b)", "relative_intensity": 9, "raman_active": false, "kinetic_energy": "O 66%, Mn 20%"}, {"frequency_cm-1": 239, "symmetry": "Ag", "relative_intensity": null, "raman_active": true, "kinetic_energy": "O 49%, Mn 36%"}, {"frequency_cm-1": 288, "symmetry": "Ag", "relative_intensity": null, "raman_active": true, "kinetic_energy": "O 52%, Li 33%", "motion": "stretches Mn–O"}, {"frequency_cm-1": 291, "symmetry": "Bu (⊥ b)", "relative_intensity": 20, "raman_active": false, "kinetic_energy": "O 40%, Li 31%, Mn 28%", "motion": "stretches Mn–O"}, {"frequency_cm-1": 300, "symmetry": "Bg", "relative_intensity": null, "raman_active": true, "kinetic_energy": "O 93%"}, {"frequency_cm-1": 371, "symmetry": "Bu (⊥ b)", "relative_intensity": 40, "raman_active": false, "kinetic_energy": "O 75%", "motion": "stretches Mn–O"}, {"frequency_cm-1": 379, "symmetry": "Ag", "relative_intensity": null, "raman_active": true, "kinetic_energy": "O 53%, Li 46%"}, {"frequency_cm-1": 405, "symmetry": "Bu (⊥ b)", "relative_intensity": 17, "raman_active": false, "kinetic_energy": "O 53%, Mn 24%, Li 22%", "motion": "stretches Mn–O"}, {"frequency_cm-1": 433, "symmetry": "Ag", "relative_intensity": null, "raman_active": true, "kinetic_energy": "O 66%, Mn 17%, Li 16%", "motion": "stretches Mn–O"}, {"frequency_cm-1": 437, "symmetry": "Bg", "relative_intensity": null, "raman_active": true, "kinetic_energy": "O 82%, Mn 18%", "motion": "stretches Mn–O"}, {"frequency_cm-1": 440, "symmetry": "Au (∥ b)", "relative_intensity": 100, "raman_active": false, "kinetic_energy": "O 82%, Mn 18%", "motion": "stretches Mn–O"}, {"frequency_cm-1": 476, "symmetry": "Bu (⊥ b)", "relative_intensity": 73, "raman_active": false, "kinetic_energy": "Li 70%, O 30%", "motion": "stretches Li–O"}, {"frequency_cm-1": 509, "symmetry": "Ag", "relative_intensity": null, "raman_active": true, "kinetic_energy": "Li 66%, O 33%", "motion": "stretches Li–O"}, {"frequency_cm-1": 517, "symmetry": "Au (∥ b)", "relative_intensity": 49, "raman_active": false, "kinetic_energy": "Li 79%, O 20%", "motion": "stretches Li–O"}, {"frequency_cm-1": 530, "symmetry": "Bu (⊥ b)", "relative_intensity": 45, "raman_active": false, "kinetic_energy": "O 48%, Li 48%", "motion": "stretches Li–O"}, {"frequency_cm-1": 554, "symmetry": "Ag", "relative_intensity": null, "raman_active": true, "kinetic_energy": "O 63%, Li 33%", "motion": "stretches Mn–O"}, {"frequency_cm-1": 578, "symmetry": "Bg", "relative_intensity": null, "raman_active": true, "kinetic_energy": "Li 93%", "motion": "stretches Li–O"}]}, "ground_state": {"method": "r²SCAN+U", "program": "dft", "energy_above_hull_meV_per_atom": 0, "magnetic_order": "antiferromagnetic"}, "notes_on_the_results": {"notes": ["The Born charges, as means over directions and each element's atoms, are 1.20 for K, 0.93 for Li, 1.67 for Mn and −1.90 for O. A line's dipole needn't follow from the mean Born charges, since their principal values run from 1.22 to 2.09 for Mn and from −2.64 to −1.41 for O.", "The remaining notes are on the crystal's structure and ground state.", "Learned potentials relaxed some other structures of this formula and put them higher, and DFT didn't calculate them, so one may still be lower."]}, "run_times": {"this_property": ["r²SCAN+U finite-difference Γ-point phonons with their ground state (20 atoms, 60 k-points, spin-polarised): 5.4 min on 16 vCPUs (Intel Xeon).", "r²SCAN+U single point with Berry-phase polarisation, 31 runs (20 atoms, 100 k-points, spin-polarised): 15 to 76 s each on 16 vCPUs, summing to 16 min.", "HSE06 single point (20 atoms, 18 k-points, spin-polarised): 37 s on 16 vCPUs (Intel Xeon).", "HSE06 DFPT permittivity and Born charges with their ground state (20 atoms, 18 k-points, further k-points of its own for the field's response, spin-polarised): 3.5 min on 32 vCPUs (AMD EPYC).", "Together these used 7.8 vCPU-hours."]}}